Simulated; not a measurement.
{"fragment": "Ir(MeCp)", "formula": "IrC6H7", "covered_by": "N*, 6 in the cell, or 3.7 a nm²", "abbreviations": {"MeCp": "methylcyclopentadienyl, C6H7"}, "face": "Ir(111)", "about": "Part of a network of reactions for the thermal atomic layer deposition of Ir on itself. The slab was cut from the crystal at rev-vdW-DF2's lattice (a = 3.859 Å), and is 11.1 Å thick, with its lowest 67% of atoms held. In rev-vdW-DF2's tests of this slab with Cl, CO and an adatom, a finer k-mesh than the energies' moved an energy of adsorption by up to 0.02 eV (1.0%), a wider cell (where the site was the same) by 0.05 eV (2.3%), and more held layers by 0.06 eV (2.9%), where the percentages are of those energies' mean size.", "method": "Plane-wave PAW DFT in our DFT code. rev-vdW-DF2 made the structures and vibrations, from starts that learned potentials proposed, and r²SCAN+rVV10, optB88-vdW and RPBE are single points on those structures. optB88-vdW is close kin to rev-vdW-DF2, so their agreement shows little. RPBE has no dispersion, so it binds large fragments too weakly, to the slab and to each other. A star marks what is adsorbed. Energies are electronic, with no zero-point energy unless they say so. PET-MAD ran with D3 dispersion. The slab is Ir150, with its lowest 100 atoms held, in a cell of 1.61 nm² by 30 Å, with a dipole correction. Its k-mesh is 2×2 shifted for structures and 3×3 shifted for energies, which are extrapolated from a Gaussian smearing of 0.2 eV. Each energy had a search for lower electronic states. rev-vdW-DF2's also tested for a magnet, and the other methods have spin only where it found one. In a bond or a structure the slab's atoms are marked (s) and the layer's (l), and z is from the slab's highest atom under the layer alone. Atoms count as bonded within 1.22 times the sum of their covalent radii plus 0.1 Å, and hollows of different stacking aren't told apart. Wavenumbers are with the slab held still, so by the reduced mass the stretch of a bond to one of its atoms is too low, by up to about half where that atom is much the lighter. The layer is held still too, so the stretch of a heavy atom's bond to one of its light atoms can be several times too low. The layer's copies are spectators, and whatever the equation names is added to them. Every structure has that same count, which stay whole on the slab but are arranged anew, and its energy is taken against the layer alone, as its own search arranged it, which needn't be the lowest way. What is added can squeeze the spectators into the rest of a small cell, which can cost more than on a wide face at this coverage. Only a metal atom that is added, bare or in a complex, may bond to spectators, and not if one of its ligands is their like. Any other bond to one counts as another species, and so as another step. Whether such a layer would form, or last at a process's temperature, isn't tested here.", "the_layer_alone_in_rev-vdW-DF2": {"copies_by_their_bonds": {"N to 3 Ir": 6}}, "known_errors": ["Against 9 binding energies of H, O and small molecules on Ru, Rh and Ir, derived from measurements, the mean absolute error was 0.33 eV (29% of the mean size) in rev-vdW-DF2, 0.49 (43%) in r²SCAN+rVV10, 0.33 (29%) in optB88-vdW and 0.29 (25%) in RPBE. In rev-vdW-DF2, all of them were too strong. RPBE's error is mostly that of NH₃ and two alkanes, which it binds too weakly or not at all. In rev-vdW-DF2, 7 differences between them of over 0.2 eV (0.61 on average) were 25% off, and 100% had the right sign. So rev-vdW-DF2 missed our pass mark (0.2 eV and 25%, with differences under 50% off and 85% right in sign). Trends between faces are barely tested. No measured case had a halogen, a precursor or a large ligand, or was on Mo or a compound.", "In all 26 whole reactions that were checked against tabulated enthalpies (of metal halides, carbonyls and RuO₄), all four methods put the way from the gaseous precursor to the film too far uphill, by a mean 1.6 to 1.9 eV a molecule (47% to 57% of the mean size). Their spread doesn't show this error, and how it's shared among the steps is unknown.", "That check is of clean faces. Among spectators only two values were checked, water's binding among O on Ru and CO's barrier to burning among O on Rh (with 0.44 of a layer, against the measured 0.5), and the mean absolute error was 0.18 eV (20% of the mean size) in rev-vdW-DF2, 0.33 (37%) in r²SCAN+rVV10, 0.18 (21%) in optB88-vdW and 0.27 (30%) in RPBE. These are too few for a pass.", "A lower arrangement may exist. A fragment that is no step's reactant has seldom had such a start.", "Of 161 random states and tops on covered faces, a search twice as long from another seed found one lower by over 0.1 eV for 29 (18%), by 1.12 eV at most, and only a higher one for 25. It found one for 1 of the 2 that had none.", "In 14 random cases with no spin in the narrower cells, VASP's r²SCAN+rVV10 gave the saddles' heights over their two ends within 0.008 eV of this program's on average (1.0% of their mean size), and 0.04 eV at worst."], "search": "The learned potential PET-MAD relaxed 73 starts, and then 32 changes to the lowest. Another learned potential relaxed the lowest again. DFT relaxed 4 of the proposed structures.", "reaction": "Ir(solid) + 6 CH4(g) → Ir(MeCp)* + 8.5 H2(g)", "its_energy_eV": {"covered": {"rev-vdW-DF2": 5.29, "r²SCAN+rVV10": 5.85, "optB88-vdW": 5.24, "RPBE": 6.81, "range": "1.57 eV, 27% of their mean size (0.61 eV without RPBE)", "signs": "agree"}, "clean": {"rev-vdW-DF2": 5.25, "r²SCAN+rVV10": 5.79, "optB88-vdW": 5.2, "RPBE": 6.71}}, "rise_from_the_clean_face_eV": {"rev-vdW-DF2": 0.04, "r²SCAN+rVV10": 0.06, "optB88-vdW": 0.04, "RPBE": 0.1, "range": "0.06 eV, of values near zero (0.02 eV without RPBE)", "signs": "agree"}, "in_rev-vdW-DF2": {"bonded": "Ir to 3 Ir; Ir to a spectator's N", "bonded_on_the_clean_face": "Ir to 3 Ir", "bonds_to_the_slab_Å": {"Ir1–Ir(s)": [2.69, 2.73, 2.73]}, "own_bonds_Å": {"Ir1–C6": 2.24, "C2–C6": 1.49, "Ir1–C7": 2.21, "C6–C7": 1.44, "Ir1–C9": 2.18, "C7–C9": 1.44, "Ir1–C11": 2.18, "C9–C11": 1.44, "Ir1–C13": 2.21, "C6–C13": 1.44, "C11–C13": 1.44}, "bader_charge_e": 0.67, "bader_charges_e": {"Ir1": 0.53, "C2": 0.04, "C6": -0.05, "C7": -0.09, "C9": -0.08, "C11": -0.08, "C13": -0.09}, "work_function_eV": {"the_layer_alone": 5.92, "with_it": 4.69}, "wavenumbers_cm-1": "39 52 75 99 112 151 160 197 311 347 363 385 559 578 610 809 826 845 873 897 905 963 1011 1012 1022 1039 1216 1218 1320 1340 1368 1369 1429 1434 1454 2939 3004 3039 3134 3136 3143 3154", "to_the_nearest_spectators_Å": ["Ir1–N(l) 1.96", "H4–N(l) 2.67", "H5–N(l) 3.78"], "structure_Å": "Ir1 0.00 0.00 2.17; C2 2.75 -0.75 3.94; H3 3.07 -1.11 4.93; H4 3.16 -1.43 3.18; H5 3.17 0.25 3.78; C6 1.26 -0.73 3.88; C7 0.40 0.34 4.32; H8 0.74 1.31 4.69; C9 -0.97 -0.05 4.13; H10 -1.85 0.55 4.35; C11 -0.97 -1.37 3.56; H12 -1.84 -1.96 3.28; C13 0.40 -1.79 3.41; H14 0.74 -2.73 2.99; Ir(s) -0.02 -1.50 -0.05; Ir(s) -1.43 0.84 0.00; Ir(s) 1.44 0.83 0.01; N(l) 0.01 1.68 1.15; N(l) 2.77 -3.07 1.11; N(l) 5.47 1.62 1.11"}, "notes": ["Some of the clean face's values are from a cell of another width."], "run_times": ["a search for a fragment's layers with the learned potential PET-MAD (181 atoms): 3,808 s on 16 vCPUs (Intel Xeon).", "anneals by molecular dynamics, and relaxations with a learned potential, and not DFT (156 atoms): 113 s on one shared H100.", "relaxations with a learned potential, and not DFT, 2 runs (156 to 170 atoms): 1 to 3 s each on one shared H100.", "rev-vdW-DF2 relaxation of a slab in our DFT code, 8 runs (156 to 170 atoms): 243 to 2,126 s each on 16 vCPUs (AMD EPYC, Intel Xeon).", "a run of our DFT code that needed more memory, 4 runs (156 to 170 atoms): 254 to 461 s each on 16 vCPUs (AMD EPYC, Intel Xeon).", "rev-vdW-DF2 single point on a slab in our DFT code, with a search for lower electronic states, 4 runs (156 to 170 atoms): 759 to 1,382 s each on 32 vCPUs (AMD EPYC, Intel Xeon).", "a search for a fragment's poses with the learned potential PET-MAD (164 atoms): 1,013 s on 16 vCPUs (AMD EPYC).", "a search for a fragment's poses among spectators with the learned potential PET-MAD (170 atoms): 431 s on 16 vCPUs (Intel Xeon).", "r²SCAN+rVV10 single point on a slab in our DFT code, with a search for lower electronic states, 2 runs (156 to 170 atoms): 657 to 741 s each on 16 vCPUs (AMD EPYC, Intel Xeon).", "optB88-vdW single point on a slab in our DFT code, with a search for lower electronic states, 2 runs (156 to 170 atoms): 355 to 620 s each on 16 vCPUs (AMD EPYC, Intel Xeon).", "RPBE single point on a slab in our DFT code, with a search for lower electronic states, 2 runs (156 to 170 atoms): 156 to 701 s each on 16 vCPUs (AMD EPYC, Intel Xeon).", "rev-vdW-DF2 single point on a slab in our DFT code, with a search for lower electronic states (156 atoms): 117 s on 16 vCPUs (Intel Xeon).", "rev-vdW-DF2 force constants of an adsorbate by finite differences in our DFT code, 3 runs (170 atoms): 2,455 to 3,130 s each on 16 vCPUs (Intel Xeon)."]}